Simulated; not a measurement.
{"formula": "Y4SiSeS2", "space_group": "P2/m", "property": "relaxed structure and formation energy", "method": {"name": "r²SCAN", "program": "dft", "known_error": "On compounds other than oxides and halides in our tests, it missed measured formation enthalpies by 0.06 eV per atom and volumes by 1.6% on average. Its competing phases and elements may have used any of our builds. Put on one zero, their energies agreed within 0.13 meV per atom in nine of ten, but about one magnetic run in fifty ended in another state."}, "notes": ["A learned potential took the relaxation's first steps, and DFT finished it. No distortion of lower symmetry was looked for, except any that an order of spins or orbitals brings, so the crystal may be unstable against one.", "The hull is built from a list of measured and predicted phases of these elements, in the same method. Most of those were relaxed by a learned potential and then loosely by DFT, which in a few left the potential's cell as it was.", "In our tests the cohesive energies of 22 transition metals missed by 0.4 eV per atom on average, and a compound carries its elements' errors in proportion.", "The states at the Fermi level are averaged over about 0.1 eV.", "A label such as Y1 counts that element's sites, in the structure's order.", "The formation energy is relative to hcp Y (ferromagnetic in r²SCAN, unlike the real metal; the moments lower that metal by about 40 meV per Y atom), diamond Si, trigonal Se and orthorhombic S₈.", "Our list of phases has no other structure of this formula, so none was compared."], "values": {"formation_energy_eV_per_atom": -1.92, "energy_above_hull_meV_per_atom": 21, "cohesive_energy_eV_per_atom": 5.62, "band_gap_eV": 0.0, "states_at_fermi_level_per_eV_per_atom": 0.32, "unenhanced_sommerfeld_coefficient_mJ_per_K2_per_mol_of_atoms": 0.75, "density_g_per_cm3": 4.77, "volume_Å3_per_atom": 22.95, "magnetic_order": "none", "dimensions_of_bonding": 3, "is_polar": false, "nearest_neighbours_Å": {"Y–S": 2.78, "Y–Si": 2.79, "Y–Se": 2.88}, "neighbours": {"Y1": "3 S (2 at 2.78 and 1 at 2.89 Å), 1 Si at 2.79 Å and 2 Se at 2.90 Å", "Y2": "3 S (1 at 2.80 and 2 at 2.87 Å), 2 Si at 2.81 Å and 1 Se at 2.88 Å [YS₃Se, with angles of 88, 89, 91 and 178°]", "Si": "6 Y (2 at 2.79 and 4 at 2.81 Å) [octahedron]", "Se": "6 Y (2 at 2.88 and 4 at 2.90 Å)", "S1": "6 Y (4 at 2.78 and 2 at 2.80 Å)", "S2": "6 Y (4 at 2.87 and 2 at 2.89 Å)"}, "shortest_distances_of_other_pairs_Å": {"Y–Y": 3.86}, "lowest_mixture_of_other_formulas": [{"formula": "Y4SiS3", "space_group": "I4/mmm", "share_of_atoms": 0.667, "formation_energy_eV_per_atom": -1.995, "structure_is_from": "the Materials Project"}, {"formula": "Y10Si3Se7", "space_group": "C2/m", "share_of_atoms": 0.208, "formation_energy_eV_per_atom": -1.788, "structure_is_by_analogy": true}, {"formula": "Y6SiSe5", "space_group": "C2/m", "share_of_atoms": 0.125, "formation_energy_eV_per_atom": -1.91, "structure_is_from": "Alexandria"}], "energy_above_that_mixture_meV_per_atom": 21}, "structure": {"cell": {"a": 6.926, "b": 4.012, "c": 7.002, "beta": 109.35}, "sites": [["Y", "2m", 0.256, 0, 0.7643], ["Y", "2n", 0.249, 0.5, 0.2413], ["Si", "1a", 0, 0, 0], ["Se", "1f", 0, 0.5, 0.5], ["S", "1e", 0.5, 0.5, 0], ["S", "1g", 0.5, 0, 0.5]], "relaxed_in": "r²SCAN", "before_relaxation": {"source": "a calculated one from the Alexandria database", "space_group": "P2/m", "cell": {"a": 6.933, "b": 4.018, "c": 7.024, "beta": 109.46}, "sites": [["Y", "2m", 0.2571, 0, 0.7651], ["Y", "2n", 0.2497, 0.5, 0.2415], ["Si", "1a", 0, 0, 0], ["Se", "1f", 0, 0.5, 0.5], ["S", "1e", 0.5, 0.5, 0], ["S", "1g", 0.5, 0, 0.5]]}}, "notes_on_the_results": {"notes": ["Through its 2 Se and 3 S, Y1 shares edges with 8 Y, and corners with 9 Y (Y–S/Se–Y 88 to 180°). Through its 1 Se and 3 S, Y2 shares edges with 5 Y, and corners with 10 Y (Y–S/Se–Y 88 to 180°). That count leaves out Si.", "No lower state came from starting with parallel spins."]}, "run_times": {"relaxation_and_ground_state": ["The learned potential PET-MAD, first guess at the structure, which DFT may not use (8 atoms): 16 s on 4 vCPUs (AMD EPYC).", "r²SCAN single point, 4 runs (8 atoms): from 10 s (168 k-points, light settings) to 14 s (168 k-points, spin-polarised, light settings) on 4 vCPUs (AMD EPYC), summing to 49 s.", "r²SCAN single point (8 atoms, 432 k-points): 8 s on 16 vCPUs (AMD EPYC).", "r²SCAN relaxation (8 atoms, 224 k-points, 4 steps): 10 s on 16 vCPUs (AMD EPYC).", "r²SCAN single point with band energies (8 atoms, 250 k-points, bands at 298 k-points): 10 s on 16 vCPUs (AMD EPYC).", "Together these used 12 vCPU-minutes."]}}